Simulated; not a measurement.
{"formula": "Y2MnSnO6", "space_group": "R3", "property": "dielectric response", "method": {"name": "r²SCAN+U (U = 1.7 eV on Mn) finite displacements for the vibrations and the Born charges, by forces and Berry phases, and HSE06 perturbation theory for the electronic permittivity, at 0 K, in its magnetic order and averaged over that order's domains", "program": "dft", "known_error": "In our tests of this method on magnetic insulators in which HSE06 gave a value, most of them with a U, the electronic permittivity was typically 5% from the measured one (12 crystals, whose mean errors reached 10%), and the static one typically 7% (15, many measured at room temperature, whose mean errors reached 21%)."}, "notes": ["Perturbation theory here doesn't take r²SCAN with spin, so the electronic permittivity is HSE06's, on the same structure.", "The indices and the reflectance, at normal incidence, hold well below the gap and above the vibrations, and the polarisability is by Clausius and Mossotti's relation. A single permittivity is a mean over directions, and the single index and the reflectance follow from the mean electronic permittivity. The principal indices are listed lowest first, and the birefringence is their spread.", "Tensors have x along a and y in the plane of a and b, and a Born tensor is that of the atom at its site's listed position, with a row for each direction of the field. An element's sites are numbered in the structure's order.", "The listed frequencies are harmonic, at Γ and transverse, with each degenerate set given once. Stability away from Γ wasn't calculated.", "The static permittivity is for a cell that keeps its shape, so it leaves out any part from a piezoelectric strain.", "The values leave out spin–orbit coupling.", "The remaining notes are on the crystal's structure and ground state.", "In our tests on oxides of divalent Mn or Ni, the gap in r²SCAN with a U was mostly too narrow, by up to 1.8 eV.", "r²SCAN+U can choose the wrong magnetic order, or give one to a crystal that really has none."], "structure": {"cell": {"a": 5.591, "c": 14.542}, "sites": [["Y", "3a", 0, 0, 0], ["Y", "3a", 0, 0, 0.4978], ["Mn", "3a", 0, 0, 0.2219], ["Sn", "3a", 0, 0, 0.7125], ["O", "9b", 0.05, 0.3446, 0.7791], ["O", "9b", 0.0592, 0.689, 0.283]], "relaxed_in": "r²SCAN+U (U = 1.7 eV on Mn)", "starting_structure": "a calculated one from the Alexandria database"}, "values": {"static_permittivity": 13.7, "electronic_permittivity": 3.86, "ionic_permittivity": 9.81, "refractive_index": 1.96, "principal_refractive_indices": [1.934, 1.979, 1.979], "birefringence": 0.044, "reflectance_below_the_gap": 0.106, "electronic_polarisability_Å3_per_formula_unit": 15.3, "static_permittivity_tensor": [[13.0, 0, 0], [0, 13.0, 0], [0, 0, 14.9]], "electronic_permittivity_tensor": [[3.92, 0, 0], [0, 3.92, 0], [0, 0, 3.74]], "born_charges_e": [{"site": "Y1", "mean": 3.77, "tensor": [[4.02, 0.08, 0], [-0.08, 4.02, 0], [0, 0, 3.28]]}, {"site": "Y2", "mean": 3.85, "tensor": [[3.86, 0.05, 0], [-0.05, 3.86, 0], [0, 0, 3.81]]}, {"site": "Mn", "mean": 2.41, "tensor": [[2.46, -0.1, 0], [0.1, 2.46, 0], [0, 0, 2.31]]}, {"site": "Sn", "mean": 3.96, "tensor": [[4.0, 0.03, 0], [-0.03, 4.0, 0], [0, 0, 3.89]]}, {"site": "O1", "mean": -2.33, "tensor": [[-2.37, -0.03, 0.48], [0.05, -2.44, -0.17], [0.58, -0.25, -2.17]]}, {"site": "O2", "mean": -2.34, "tensor": [[-2.58, -0.14, 0.04], [-0.18, -2.18, 0.38], [-0.01, 0.44, -2.26]]}], "infrared_active_frequencies_cm-1": [145, 184, 184, 196, 227, 232, 262, 305, 308, 353, 375, 394, 417, 464, 496, 550, 558, 611], "permittivity_that_each_adds": [0.36, 0.0, 0.24, 0.1, 1.73, 0.75, 0.48, 0.98, 1.93, 0.01, 1.1, 0.47, 1.27, 0.09, 0.17, 0.11, 0.01, 0.01], "other_optical_frequencies_cm-1": [], "highest_polar_longitudinal_frequency_cm-1": 649}, "ground_state": {"method": "r²SCAN+U", "program": "dft", "energy_above_hull_meV_per_atom": 59, "magnetic_order": "antiferromagnetic"}, "notes_on_the_results": {"notes": ["Of the 9.81 that the ions add to the mean permittivity, 1.93 comes from the vibration at 308 cm⁻¹ (kinetic energy 83% O and 13% Sn), 1.73 from that at 227 cm⁻¹ (51% Y, 31% O and 12% Mn) and 1.27 from that at 417 cm⁻¹ (92% O). The lowest vibration that adds 0.1 or more is at 145 cm⁻¹ (51% Y, 28% Mn and 18% Sn), and adds 0.36. The polar vibrations' mean frequency, weighted by what each adds and taken over inverse squares, is 272 cm⁻¹.", "The lowest optical vibration's kinetic energy is 51% Y, 28% Mn and 18% Sn, and the highest one's 100% O.", "For comparison, the crystal was relaxed again and calculated wholly in PBEsol, with a U of 3.9 eV on Mn. Its volume there is 0.5% smaller. Its gap on the k-mesh is then 2.21 eV. That gives a mean electronic permittivity of 4.44 and a static one of 14.5, with the lowest vibration at 141 cm⁻¹. That relaxation, and any run in PBEsol with phonons or Berry phases, count in this record's times, but not in its values."]}, "run_times": {"this_property": ["r²SCAN+U finite-difference Γ-point phonons with their ground state (20 atoms, 60 k-points, spin-polarised): 62 min on 16 vCPUs (Intel Xeon).", "r²SCAN+U single point with Berry-phase polarisation, 61 runs (20 atoms, 120 k-points, spin-polarised): 17 to 70 s each on 16 vCPUs, summing to 40 min.", "HSE06 single point (20 atoms, 18 k-points, spin-polarised): 25 s on 16 vCPUs (AMD EPYC).", "HSE06 DFPT permittivity and Born charges with their ground state (20 atoms, 18 k-points, further k-points of its own for the field's response, spin-polarised): 7.6 min on 32 vCPUs (Intel Xeon).", "PBEsol+U single point (20 atoms, 36 k-points, spin-polarised): 36 s on 4 vCPUs (Intel Xeon).", "PBEsol+U single point (20 atoms, 150 k-points, spin-polarised): 58 s on 16 vCPUs (Intel Xeon).", "PBEsol+U relaxation (20 atoms, 36 k-points, spin-polarised, 5 steps): 19 s on 16 vCPUs (Intel Xeon).", "PBEsol+U single point with band energies, 2 runs (20 atoms, 150 k-points, spin-polarised): 38 s (bands at 7 k-points) and 69 s (bands at 146 k-points) on 16 vCPUs (Intel Xeon).", "PBEsol+U DFPT Γ-point phonons, permittivity and Born charges with their ground state (20 atoms, 60 k-points, further k-points of its own for the field's response, spin-polarised): 5.6 min on 16 vCPUs (Intel Xeon).", "Together these used 34 vCPU-hours."]}}